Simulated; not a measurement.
{"property": "hyperfine couplings of a paramagnetic defect, as ESR and ENDOR would see them", "host": "tetragonal SrTiO₃", "formula": "SrTiO3", "defect": "Ag on a site of Ti", "symbol": "Ag_Ti", "charge": -2, "spin_S": "1/2", "method": "Every coupling is calculated by DFT, and not measured, in the plane-wave PAW program VASP 6.6.1 (a patched build), with the tensors as in Szász, Hornos, Marsman and Gali (Phys. Rev. B 88, 075202). Each is under its method's name: the screened hybrid HSE06; DD-PBE0, an unscreened hybrid with a share of 1/ε∞ = 0.177 of exact exchange (with ε∞ from r²SCAN in our DFT code); the meta-GGA r²SCAN; or the GGA PBEsol. With less exact exchange a trapped carrier tends to spread further. The cell has 130 sites, on r²SCAN's lattice from our DFT code, with the Γ point alone, a cutoff of 400 eV and the PAW files Ag_sv_GW, O, Sr_sv_GW and Ti_sv. The starting structure and the spin came from an earlier search over sites, shapes and spins, in r²SCAN and HSE06 in our DFT code. HSE06 relaxed it at that spin, aiming at forces under 0.05 eV/Å. Each method was then made self-consistent at that one structure and spin, from HSE06's orbitals. The contact term includes VASP's perturbative term for the core's polarisation at Ag, O and Ti, which VASP finds with a GGA's potential in every method. It leaves out the frozen core's polarisation at Sr. The calculation is scalar-relativistic, with no spin–orbit coupling, and so has no g shift and no orbital term. It has no vibrations either. Nuclear spins, moments and abundances are from EasySpin's table, after Stone (IAEA INDC(NDS)-0658 and 0650).", "lab_check": "For transition-metal guests' own nuclei, the method missed its check against 28 measured couplings: HSE06's median error in a coupling's size was 39%, with 8 within 30%. DD-PBE0's was 39%, r²SCAN's 51% and PBEsol's 48%. Even the 16 d³ and d⁵ ions of V to Fe, which have little orbital moment, were all too small in size in HSE06, by 30 to 57%. The 5 d⁷ and d⁸ ions of Co, Ni and Cu, whose orbital term is left out, were all too large, by 15 to 216%. For nuclei other than transition-metal guests' own, the method passed its check against 73 measured couplings of 45 centres: HSE06's median error in a coupling's size was 7%, with 65 within 30%. DD-PBE0's was 7%, r²SCAN's 10% and PBEsol's 19%. HSE06's median error in 16 measured quadrupole couplings' sizes was 8%, and 58 of 71 centres had the point group of their source's model. Signs weren't checked, and many of the measured values were read from abstracts or from others' tables. Another 8 measured centres have no finished calculation.", "known_error": "In tests in HSE06 on a few centres, the largest coupling of the atom with the most spin changed by up to 7% in a cell twice as large (5 centres, in SiC, AlN, Si₃N₄ and HfO₂), by up to 3% with a higher cutoff and finer grids (9 centres), and by under 1% when relaxed further (10). In the first two of those tests, weaker couplings changed by up to 11% and 6%. All of those were at the Γ point. For five more centres in smaller cells of InGaZnO₄, In₂O₃ and ZnO, three of them at a mean-value point, the higher cutoff and finer grids changed none by over 4%. In narrower gaps the spin reaches further, and the errors are larger: for Se⁺ in Si, in PBEsol, 512 sites on a mesh changed the nearest Si's coupling by about 20%, and a weaker one by over a factor of two. Each PAW file was tested on a few small radicals or free ions, against all-electron X2C in PySCF in the same functional, with the coupling's operator by our own code. Each isotope below has VASP's error in a for the worst test with s-like spin, and for the worst with pure p or d spin, whose a comes from polarisation alone, where there was such a test. Those errors are percentages of the all-electron HSE06 value, and a positive one lies on the side away from zero. With p or d spin, much of r²SCAN's and PBEsol's difference from HSE06 in a is this error in the core's treatment, so b and the atoms' spins compare the functionals more fairly. The field gradients weren't tested in that way. Quadrupole couplings of B, Zn, Ga, Ge and In may be somewhat off. Searching 47 defects again, with three times the random moves, found a state that was over 0.1 eV lower at 5 of their 154 stable charges (3%), all in oxides.", "definitions": "Couplings are for H = S·A·I, with the state's whole spin S, and include the sign of the isotope's magnetic moment. The isotropic part a is the contact term. The axial part b is half of the dipolar principal value of largest size, so an axial tensor has a + 2b along its axis and a − b across it. At g = 2, 28.0 MHz splits a line by 1 mT. Vzz is the electric field gradient's principal value of largest size, and η is |Vxx − Vyy|/|Vzz|. In the methods other than HSE06, b and Vzz are from the principal values whose axes lie nearest to HSE06's. An atom's spin is the net spin, in electrons, of all the space that is nearer to it than to any other atom, so a vacancy's is shared among its neighbours. The parts by angular momentum are those within its PAW sphere, which misses much of a diffuse orbital and can take in some of a neighbour's. Places are in Å from the defect's middle. They and the axes are in the Cartesian frame of the primitive cell below. A small v is a vacancy.", "notes": ["Spin lies in the d shell of Ag. Except in high-spin d⁵ and octahedral d³, the missing orbital term can change its couplings by up to a factor of three, or even their sign.", "A list of an atom's neighbours stops at twelve, so more can lie within its range of lengths.", "In the search for starts, HSE06's perfect cell of this host gained energy by distorting, so some of the distortion here may be the host's own."], "structure_in_HSE06": {"in_words": "One Ag lies on a 6-fold site of Ti, with 6 O at 2.07 to 2.24 Å.", "atoms_as_element_x_y_z_spin": ["Ag 0.00 0.00 0.00 0.56", "O -1.38 1.54 -0.11 0.11", "O 1.38 -1.54 0.10 0.11", "O -1.56 -1.45 -0.31 0.06", "O 1.56 1.45 0.30 0.06", "O -0.32 -0.22 2.20 0.01", "O 0.32 0.22 -2.20 0.01", "Sr 0.00 -2.77 -1.95 0.00", "Sr 0.00 2.77 1.95 0.00", "Sr -0.03 2.76 -1.96 0.00", "Sr 0.03 -2.76 1.97 0.00", "Sr -2.79 0.02 -1.96 0.00", "Sr 2.79 -0.02 1.96 0.00", "Sr 2.80 0.00 -1.96 0.00", "Sr -2.80 0.00 1.97 0.00"]}, "spin_on_all_atoms_by_element": {"HSE06": {"Ag": 0.56, "O": 0.39, "Sr": -0.01, "Ti": 0.06}, "DD-PBE0": {"Ag": 0.53, "O": 0.41, "Sr": -0.01, "Ti": 0.07}, "r²SCAN": {"Ag": 0.5, "O": 0.45, "Sr": -0.01, "Ti": 0.07}, "PBEsol": {"Ag": 0.45, "O": 0.48, "Sr": -0.01, "Ti": 0.08}}, "isotopes": {"¹⁰⁷Ag": {"I": "1/2", "γ/2π_MHz/T": -1.731, "natural_abundance_percent": 51.839, "tests_on_radicals": {"with pure d spin": {"all_electron_a_in_HSE06_MHz": 108, "VASP's_error_percent": {"HSE06": 2}}, "with s-like spin": {"all_electron_a_in_HSE06_MHz": -1759, "VASP's_error_percent": {"HSE06": 1, "r²SCAN": 1, "PBEsol": 0}}, "VASP's_error_in_b_in_HSE06_percent": 1}}, "¹⁷O": {"I": "5/2", "γ/2π_MHz/T": -5.774, "Q_barn": -0.0256, "natural_abundance_percent": 0.038, "tests_on_radicals": {"with s-like spin": {"all_electron_a_in_HSE06_MHz": -275, "VASP's_error_percent": {"HSE06": 3, "r²SCAN": 15, "PBEsol": 6}}, "with pure p spin": {"all_electron_a_in_HSE06_MHz": -58.8, "VASP's_error_percent": {"HSE06": 5, "r²SCAN": 69, "PBEsol": 19}}, "VASP's_error_in_b_in_HSE06_percent": 2}}, "⁴⁷Ti": {"I": "5/2", "γ/2π_MHz/T": -2.404, "Q_barn": 0.302, "natural_abundance_percent": 7.44, "tests_on_radicals": {"with pure d spin": {"all_electron_a_in_HSE06_MHz": 54.8, "VASP's_error_percent": {"HSE06": 21, "r²SCAN": -7}}, "with s-like spin": {"all_electron_a_in_HSE06_MHz": -40.1, "VASP's_error_percent": {"HSE06": -18, "r²SCAN": 28, "PBEsol": -20}}, "VASP's_error_in_b_in_HSE06_percent": 6}}, "⁸⁷Sr": {"I": "9/2", "γ/2π_MHz/T": -1.851, "Q_barn": 0.305, "natural_abundance_percent": 7.0, "tests_on_radicals": {"with s-like spin": {"all_electron_a_in_HSE06_MHz": -405, "VASP's_error_percent": {"HSE06": -2, "r²SCAN": 24, "PBEsol": -1}}, "VASP's_error_in_b_in_HSE06_percent": 8}}}, "about_the_shells": "No symmetry was imposed on the runs. The approximate point group has those of the crystal's operations that keep the nearby atoms within 0.07 Å (0.2 Å in a flexible network, if its bonds match), and the main spins and their couplings within 15%, in HSE06 or on a mesh if one was run. Spins and tensors are averaged over it, since the supercell and its k-point often have less symmetry than the defect. Where they split like nuclei by more than that, the group found is too low. A shell is the nuclei of one element that lie about as far from the defect's middle and whose principal values match within about 5% of the largest, by symmetry or by chance. Its values are their mean, and its place, neighbours and axis are those of one of them. Only the defect's own atoms, those with the most spin and the most strongly coupled are given, and none that lies nearly as close to the defect's image in the next cell. The values are for one frozen structure, whose spin can be gathered on fewer atoms than ESR finds. A real centre that hops or tunnels between like distortions shows their average, and one on another of the host's sites may differ.", "approximate_point_group": "Ci", "shells": [{"nucleus": "¹⁰⁷Ag", "count": 1, "role": "the defect's own and the one with the most spin in HSE06", "place_Å": "0.00 0.00 0.00", "neighbours": "6 O at 2.07 to 2.24 Å", "spin_on_each_atom": {"HSE06": 0.555, "DD-PBE0": 0.529, "r²SCAN": 0.496, "PBEsol": 0.451}, "spin_in_its_sphere_in_HSE06": {"s": -0.002, "p": -0.004, "d": 0.569}, "isotropic_a_MHz": {"HSE06": 89.9, "DD-PBE0": 79.2, "r²SCAN": 80.9, "PBEsol": 44.1}, "core's_part_of_a_in_HSE06_MHz": 22.4, "axial_b_MHz": {"HSE06": -34.4, "DD-PBE0": -32.8, "r²SCAN": -30.5, "PBEsol": -28.1}, "principal_values_in_HSE06_MHz": [155, 93.5, 21.1]}, {"nucleus": "¹⁷O", "count": 2, "place_Å": "-1.38 1.53 -0.11", "from_the_nearest_atom_with_the_most_spin_Å": 2.07, "neighbours": "1 Ti at 1.84 Å, 1 Ag at 2.07 Å and 4 Sr at 2.61 to 2.94 Å", "spin_on_each_atom": {"HSE06": 0.114, "DD-PBE0": 0.117, "r²SCAN": 0.123, "PBEsol": 0.126}, "spin_in_its_sphere_in_HSE06": {"s": 0.009, "p": 0.099}, "isotropic_a_MHz": {"HSE06": -75.7, "DD-PBE0": -71.9, "r²SCAN": -76.2, "PBEsol": -62.6}, "core's_part_of_a_in_HSE06_MHz": 15.5, "axial_b_MHz": {"HSE06": -18.8, "DD-PBE0": -19.3, "r²SCAN": -20.1, "PBEsol": -19.7}, "principal_values_in_HSE06_MHz": [-113, -56.9, -56.9], "axis_of_b_in_HSE06": "-0.66 0.75 -0.06", "quadrupole_coupling_eQVzz/h_MHz": {"HSE06": -3.29, "DD-PBE0": -3.31, "r²SCAN": -3.33, "PBEsol": -3.27}, "η_in_HSE06": 0.07}, {"nucleus": "¹⁷O", "count": 2, "place_Å": "-1.56 -1.45 -0.31", "from_the_nearest_atom_with_the_most_spin_Å": 2.15, "neighbours": "1 Ti at 1.80 Å, 1 Ag at 2.15 Å and 3 Sr at 2.53 to 2.98 Å", "spin_on_each_atom": {"HSE06": 0.063, "DD-PBE0": 0.066, "r²SCAN": 0.068, "PBEsol": 0.072}, "spin_in_its_sphere_in_HSE06": {"s": 0.006, "p": 0.057}, "isotropic_a_MHz": {"HSE06": -44.7, "DD-PBE0": -42.3, "r²SCAN": -43.0, "PBEsol": -35.6}, "core's_part_of_a_in_HSE06_MHz": 8.92, "axial_b_MHz": {"HSE06": -11.0, "DD-PBE0": -11.3, "r²SCAN": -11.6, "PBEsol": -11.6}, "principal_values_in_HSE06_MHz": [-66.6, -33.8, -33.7], "axis_of_b_in_HSE06": "0.72 0.67 0.17", "quadrupole_coupling_eQVzz/h_MHz": {"HSE06": -1.87, "DD-PBE0": -1.89, "r²SCAN": -1.92, "PBEsol": -1.94}, "η_in_HSE06": 0.17}, {"nucleus": "⁴⁷Ti", "count": 2, "place_Å": "2.77 -2.74 -0.03", "from_the_nearest_atom_with_the_most_spin_Å": 3.89, "neighbours": "6 O at 1.84 to 2.01 Å", "spin_on_each_atom": {"HSE06": 0.02, "DD-PBE0": 0.021, "r²SCAN": 0.023, "PBEsol": 0.024}, "spin_in_its_sphere_in_HSE06": {"s": 0.003, "p": 0.005, "d": 0.019}, "isotropic_a_MHz": {"HSE06": -9.58, "DD-PBE0": -9.71, "r²SCAN": -11.8, "PBEsol": -9.52}, "core's_part_of_a_in_HSE06_MHz": 1.15, "axial_b_MHz": {"HSE06": -1.59, "DD-PBE0": -1.68, "r²SCAN": -1.79, "PBEsol": -1.94}, "principal_values_in_HSE06_MHz": [-12.8, -8.02, -7.95], "axis_of_b_in_HSE06": "0.77 -0.63 -0.10", "quadrupole_coupling_eQVzz/h_MHz": {"HSE06": -20.6, "DD-PBE0": -20.1, "r²SCAN": -19.6, "PBEsol": -18.4}, "η_in_HSE06": 0.17}, {"nucleus": "¹⁷O", "count": 2, "place_Å": "-0.32 -0.22 2.20", "from_the_nearest_atom_with_the_most_spin_Å": 2.24, "neighbours": "1 Ti at 1.76 Å, 1 Ag at 2.24 Å and 3 Sr at 2.50 to 3.01 Å", "spin_on_each_atom": {"HSE06": 0.008, "DD-PBE0": 0.009, "r²SCAN": 0.011, "PBEsol": 0.013}, "spin_in_its_sphere_in_HSE06": {"s": 0.001, "p": 0.009}, "isotropic_a_MHz": {"HSE06": -3.37, "DD-PBE0": -3.51, "r²SCAN": -4.24, "PBEsol": -4.53}, "core's_part_of_a_in_HSE06_MHz": 1.5, "axial_b_MHz": {"HSE06": -2.24, "DD-PBE0": -2.35, "r²SCAN": -2.71, "PBEsol": -2.75}, "principal_values_in_HSE06_MHz": [-7.84, -1.2, -1.08], "axis_of_b_in_HSE06": "-0.20 -0.18 0.96", "quadrupole_coupling_eQVzz/h_MHz": {"HSE06": -0.93, "DD-PBE0": -0.99, "r²SCAN": -1.07, "PBEsol": -1.22}, "η_in_HSE06": 0.83}, {"nucleus": "⁴⁷Ti", "count": 2, "place_Å": "-2.76 -2.74 0.01", "from_the_nearest_atom_with_the_most_spin_Å": 3.89, "neighbours": "6 O at 1.80 to 2.02 Å", "spin_on_each_atom": {"HSE06": 0.011, "DD-PBE0": 0.012, "r²SCAN": 0.012, "PBEsol": 0.014}, "spin_in_its_sphere_in_HSE06": {"s": 0.001, "p": 0.003, "d": 0.012}, "isotropic_a_MHz": {"HSE06": -3.91, "DD-PBE0": -3.91, "r²SCAN": -4.55, "PBEsol": -3.49}, "core's_part_of_a_in_HSE06_MHz": 0.69, "axial_b_MHz": {"HSE06": -0.86, "DD-PBE0": -0.92, "r²SCAN": -0.96, "PBEsol": -1.09}, "principal_values_in_HSE06_MHz": [-5.63, -3.07, -3.02], "axis_of_b_in_HSE06": "0.68 0.68 -0.27", "quadrupole_coupling_eQVzz/h_MHz": {"HSE06": -31.2, "DD-PBE0": -31.0, "r²SCAN": -30.4, "PBEsol": -30.2}, "η_in_HSE06": 0.62}, {"nucleus": "¹⁷O", "count": 2, "place_Å": "4.13 4.21 -0.24", "from_the_nearest_atom_with_the_most_spin_Å": 5.9, "neighbours": "2 Ti at 1.88 to 2.01 Å and 2 Sr at 2.57 to 2.65 Å", "spin_on_each_atom": {"HSE06": 0.003, "DD-PBE0": 0.004, "r²SCAN": 0.005, "PBEsol": 0.006}, "spin_in_its_sphere_in_HSE06": {"p": 0.003}, "isotropic_a_MHz": {"HSE06": -2.42, "DD-PBE0": -2.57, "r²SCAN": -3.0, "PBEsol": -3.11}, "core's_part_of_a_in_HSE06_MHz": 0.43, "axial_b_MHz": {"HSE06": -0.63, "DD-PBE0": -0.71, "r²SCAN": -0.87, "PBEsol": -1.02}, "principal_values_in_HSE06_MHz": [-3.68, -1.82, -1.76], "axis_of_b_in_HSE06": "0.72 0.68 -0.13", "quadrupole_coupling_eQVzz/h_MHz": {"HSE06": -0.86, "DD-PBE0": -0.75, "r²SCAN": -0.68, "PBEsol": -0.44}, "η_in_HSE06": 0.31}, {"nucleus": "⁸⁷Sr", "count": 4, "place_Å": "2.79 -0.02 1.96", "from_the_nearest_atom_with_the_most_spin_Å": 3.41, "neighbours": "12 O at 2.54 to 3.13 Å", "spin_on_each_atom": {"HSE06": -0.001, "DD-PBE0": -0.001, "r²SCAN": -0.001, "PBEsol": -0.001}, "spin_in_its_sphere_in_HSE06": {"d": -0.001}, "isotropic_a_MHz": {"HSE06": 0.52, "DD-PBE0": 0.51, "r²SCAN": 0.94, "PBEsol": 0.55}, "axial_b_MHz": {"HSE06": -0.03, "DD-PBE0": -0.03, "r²SCAN": -0.02, "PBEsol": -0.03}, "principal_values_in_HSE06_MHz": [0.55, 0.54, 0.47], "quadrupole_coupling_eQVzz/h_MHz": {"HSE06": -18.0, "DD-PBE0": -17.9, "r²SCAN": -18.5, "PBEsol": -17.3}, "η_in_HSE06": 0.88}], "agreement_between_methods": {"about": "Each is against HSE06. The overlap is 1 − Σ|s − s′|/Σ(|s| + |s′|) over all atoms, and is 1 where their spins are the same. The counts and the mean are over the shells above that have a principal value of 5 MHz or more in HSE06, and the mean is of the changes' sizes, in the principal value whose axis lies nearest to that of HSE06's largest.", "DD-PBE0": {"overlap_of_the_atoms'_spins": 0.97, "shells_with_the_same_sign_of_a": "6 of 6", "same_strongest_shell": true, "mean_change_in_the_largest_principal_value_percent": 4}, "r²SCAN": {"overlap_of_the_atoms'_spins": 0.94, "shells_with_the_same_sign_of_a": "6 of 6", "same_strongest_shell": true, "mean_change_in_the_largest_principal_value_percent": 12}, "PBEsol": {"overlap_of_the_atoms'_spins": 0.9, "shells_with_the_same_sign_of_a": "6 of 6", "same_strongest_shell": false, "mean_change_in_the_largest_principal_value_percent": 15}}, "host_crystal": {"space_group": "I4/mcm", "primitive_cell_Å": ["-5.5178 0.0000 0.0000", "0.0000 -5.5178 0.0000", "2.7589 2.7589 3.9129"], "supercell_matrix": [[-2, 1, 0], [-1, -1, 1], [2, 1, 3]], "nearest_image_Å": 12.3}, "run_times": ["a rough start in PBEsol or PBEsol+U, an HSE06 relaxation, and the couplings in HSE06 and then in the three other methods, in VASP (130 atoms): 6,881 s on 16 vCPUs (Intel Xeon)."]}